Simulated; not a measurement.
{"formula": "TlCrS2", "space_group": "R3m", "property": "band gap", "method": {"name": "HSE06, without phonons or spin–orbit coupling", "program": "dft", "known_error": "In our tests on 44 magnetic insulators of 3d metals, HSE06 missed the measured gap, mostly an edge of absorption, by 0.7 eV on average, and was usually too wide."}, "notes": ["The least direct gap is taken within one spin.", "HSE06's band edges were sought on its k-mesh, at points where the ground state's bands lie at or near their edges, and where its own levels pointed to a narrower gap. So a place that symmetry doesn't fix is usually taken from those bands, and is only rough.", "HSE06 can open a false gap in a magnetic chalcogenide, pnictide or intermetallic compound of V, Cr, Fe, Co or Ni that is really a metal, or make a real gap far too wide: in one of our tests three times the measured one.", "HSE06 with spin–orbit coupling isn't set up here for magnets.", "Spin–orbit coupling, which is left out, may change this gap.", "Coordinates of k are in the reciprocal axes of the conventional cell.", "The remaining notes are on the crystal's structure and ground state.", "r²SCAN can choose the wrong magnetic order, or give one to a crystal that really has none."], "caution": "The crystal's structure or ground state is in some doubt; see the notes after the results.", "values": {"band_gap_eV": 0.4, "gap_type": "indirect", "valence_top_at": "zone-boundary point k = (0, 0, 1.5)", "conduction_bottom_at": "near k = (0.4, 0.21, 0.5)", "least_direct_gap_eV": 2.0, "least_direct_gap_at": "near k = (0.22, 0, 0.56)", "band_gap_with_spin_orbit_eV": null}, "structure": {"cell": {"a": 3.598, "c": 22.183}, "sites": [["Tl", "3a", 0, 0, 0], ["Cr", "3a", 0, 0, 0.167], ["S", "3a", 0, 0, 0.5575], ["S", "3a", 0, 0, 0.7757]], "relaxed_in": "r²SCAN", "starting_structure": "a measured one from the Crystallography Open Database"}, "ground_state": {"method": "r²SCAN", "program": "dft", "energy_above_hull_meV_per_atom": 10, "band_gap_eV": 0.2, "band_gap_with_spin_orbit_eV": 0.0, "magnetic_order": "ferromagnetic", "kind_of_order_is_decided_in_this_method": false}, "notes_on_the_results": {"notes": ["Both edges belong to the majority spin.", "The remaining notes are on the crystal's structure and ground state.", "The magnetic order is undecided, since the lowest states are too close to rank with confidence.", "The gap depends on the order: in r²SCAN and on the same k-points, another state, with opposed spins and no net moment, has a gap that is 0.21 eV wider.", "Calculated moments can open a gap as narrow as this crystal's in one that is really a metal, as r²SCAN's do in TaSe₂, though a real gap may also be wider."]}, "run_times": {"this_property": ["HSE06 single point with band energies (4 atoms, 100 k-points, bands at 5 k-points, spin-polarised): 17 s on 16 vCPUs (AMD EPYC).", "PBEsol+U single point, 6 runs (4 atoms, 32 k-points, spin-polarised): 5 to 9 s each on 4 vCPUs (AMD EPYC), summing to 42 s.", "PBEsol+U search for the lowest filling of the orbitals (4 atoms, 32 k-points, spin-polarised, light settings): 3 s on 4 vCPUs (AMD EPYC).", "HSE06 single point with band energies (4 atoms, 100 k-points, bands at 5 k-points, spin-polarised): 49 s on 16 vCPUs (AMD EPYC).", "Together these used 21 vCPU-minutes."]}}